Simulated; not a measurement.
{"formula": "Tl3ScCr2Se6", "space_group": "C2/m", "property": "band gap", "method": {"name": "HSE06, without phonons or spin–orbit coupling", "program": "dft", "known_error": "In our tests HSE06 left no gap in two magnets that are measured to have one of about 1 eV or more."}, "notes": ["The calculation keeps the crystal's symmetry, so it could miss a gap that needs orbitals or charges to order, or atoms to pair.", "The remaining notes are on the crystal's structure and ground state.", "Without a U, r²SCAN can turn an insulating sulfide or selenide with moments into a metal, as r²SCAN did GaV₄S₈ in our tests, though most such metals had no gap in HSE06 either.", "r²SCAN can give a metal moments that are too large, or that the real one lacks, and can choose the wrong order."], "caution": "The crystal's structure or ground state is in some doubt; see the notes after the results.", "structure": {"cell": {"a": 6.661, "b": 11.521, "c": 7.957, "beta": 106.16}, "sites": [["Tl", "2a", 0, 0, 0], ["Tl", "4g", 0, 0.3395, 0], ["Sc", "2d", 0, 0.5, 0.5], ["Cr", "4h", 0, 0.1667, 0.5], ["Se", "4i", 0.2124, 0, 0.6812], ["Se", "8j", 0.2362, 0.326, 0.6868]], "relaxed_in": "r²SCAN", "starting_structure": "a calculated one from the Alexandria database"}, "values": {"band_gap_eV": 0.0}, "ground_state": {"method": "r²SCAN", "program": "dft", "energy_above_hull_meV_per_atom": 23, "band_gap_eV": 0.0, "band_gap_with_spin_orbit_eV": 0.0, "magnetic_order": "ferromagnetic", "kind_of_order_is_decided_in_this_method": false}, "notes_on_the_results": {"notes": ["The valence and conduction bands overlap, by at least 0.03 eV.", "It isn't counted as a half-metal in HSE06: the minority spin has a gap of 0.65 eV, but the Fermi level lies at or beyond its lower edge.", "The remaining notes are on the crystal's structure and ground state.", "The magnetic order is undecided, since the lowest states are too close to rank with confidence."]}, "run_times": {"this_property": ["HSE06 single point with band energies, 2 runs (12 atoms, 48 k-points, bands at 5 k-points, spin-polarised): 1.8 to 2.1 min each on 16 vCPUs (Intel Xeon).", "PBEsol+U single point, 6 runs (12 atoms, 12 k-points, spin-polarised): 13 to 18 s each on 4 vCPUs (Intel Xeon), summing to 95 s.", "PBEsol+U search for the lowest filling of the orbitals (12 atoms, 12 k-points, spin-polarised, light settings): 2.2 min on 4 vCPUs (Intel Xeon).", "Together these used 76 vCPU-minutes."]}}